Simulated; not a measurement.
{"formula": "LaAgBi2", "space_group": "P4/nmm", "property": "electric field gradients and quadrupole couplings", "method": {"name": "r²SCAN+rVV10", "program": "dft", "known_error": "In our tests on 74 crystals, 83 quadrupole couplings of various elements lay typically 10% from the measured ones, and within 25% four times in five, though small ones can be far off."}, "notes": ["The gradients are for atoms at rest. Vzz is the tensor's principal value of largest size. A coupling is the size of eQVzz/h, for the isotope's tabulated quadrupole moment Q (Stone, IAEA, INDC(NDS)-0833, 2021, and for Bi arXiv:2503.19488). A site's number counts its element's sites in the structure's order. The gradients are calculated with harder PAW data than usual, which can change the gradients at elements other than Bi by about a tenth.", "Spin–orbit coupling is left out, which can move the gradients at and beside Bi. In our tests it moved some heavy elements' by next to nothing, and Bi's in Bi₂Se₃ by over half."], "caution": "Some of these results are doubtful; see the notes after them.", "values": {"sites": {"La": {"Vzz_1e21_V_per_m2": 2.45, "asymmetry": 0.0, "isotope": "139La", "quadrupole_coupling_size_MHz": 12.2, "highest_NQR_line_MHz": 2.62}, "Ag": {"Vzz_1e21_V_per_m2": -0.35, "asymmetry": 0.0}, "Bi1": {"Vzz_1e21_V_per_m2": -88.9, "asymmetry": 0.0, "Vzz_axis": "along c", "isotope": "209Bi", "quadrupole_coupling_size_MHz": 907, "highest_NQR_line_MHz": 151}, "Bi2": {"Vzz_1e21_V_per_m2": 36.4, "asymmetry": 0.0, "Vzz_axis": "along c", "isotope": "209Bi", "quadrupole_coupling_size_MHz": 371, "highest_NQR_line_MHz": 61.9}}}, "structure": {"origin_choice": 2, "cell": {"a": 4.542, "c": 10.886}, "sites": [["La", "2c", 0.25, 0.25, 0.2531], ["Ag", "2a", 0.75, 0.25, 0], ["Bi", "2b", 0.75, 0.25, 0.5], ["Bi", "2c", 0.25, 0.25, 0.8264]], "relaxed_in": "r²SCAN+rVV10", "starting_structure": "a calculated one from the Alexandria database"}, "ground_state": {"method": "r²SCAN+rVV10", "program": "dft", "energy_above_hull_meV_per_atom": 0, "magnetic_order": "none"}, "notes_on_the_results": {"notes": ["By Löwdin's projections, Bi1's p orbital along the axis of Vzz holds 1.38 electrons, and the two across it 0.97 each on average; Bi2's p orbital along the axis of Vzz holds 1.25 electrons, and the two across it 1.29 each on average. These counts move charge from anions to cations, so they compare only between sites with like neighbours, and to about 0.03 electron. In our tests such counts followed large changes of a gradient, but not always those of about 10%.", "At La and Ag, a coarser mesh of k-points may change the gradient by up to a quarter, or by 0.04 × 10²¹ V/m² where it is small.", "The remaining notes are on the crystal's structure and ground state.", "Spin–orbit coupling takes the ground state's density of states at the Fermi level from 0.31 to 0.24 per eV per atom."]}, "run_times": {"this_property": ["r²SCAN+rVV10 single point with electric field gradients, 2 runs (8 atoms, 800 eV cutoff): 26 s (784 k-points) and 52 s (1,690 k-points) on 16 vCPUs (AMD EPYC).", "r²SCAN+rVV10 single point (8 atoms, 384 k-points): 35 s on 4 vCPUs (AMD EPYC).", "Together these used 23 vCPU-minutes."]}}